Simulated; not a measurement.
{"guest": "C", "face": "ScSi(010)", "about": "C on the face and between the atoms under it. That bears on whether it gathers at the face of a growing film of ScSi, or is buried in it. The face was cut from the crystal with a = 3.98, b = 9.87, c = 3.66 Å, with Sc outermost.", "coverage": "1 C atom in the cell, or 1.7 on each nm²", "method": "Plane-wave PAW DFT in VASP 6.6.1, with its usual datasets at 450 eV. rev-vdW-DF2 made the structures, from the proposals of the learned potential PET-MAD. RPBE, BEEF-vdW and r²SCAN+rVV10 are single points on those, with all lengths scaled to each one's own lattice. The face is an ideal one, in a small cell with no other defect, and energies are electronic unless they say otherwise. The slab is Sc24Si24, 12.5 Å thick with its lowest 16 atoms held, in a cell of 0.58 nm² by 26.1 Å. Its k-mesh is 3×3 for structures and 4×4 shifted for energies, which are extrapolated from a Gaussian smearing of 0.2 eV, and have a dipole correction. The slab's runs have no spin, and each state was tested for a magnet from one start in rev-vdW-DF2. Against rev-vdW-DF2's, lengths are +1.2% in RPBE, +0.1% in BEEF-vdW, +0.2% in r²SCAN+rVV10. A depth is measured from the surface that a ball of radius 4 Å traces as it rolls over the film's nuclei. An atom is on the face where that is negative, shallow down to 2.15 Å, and deep from there to 4.3 Å.", "search": "PET-MAD relaxed 124 starts of the atom, on the face and under it, and found 12 minima that leave the other atoms on their sites. DFT relaxed the lowest few of each zone. A zone's state is the lowest that ended there. Any structure in which whole planes of the film had slid was set aside, even if lower, since these values are for the unfaulted film. PET-MAD then tried 12 bands between near minima, and 48 pushes of the atom. A top is the highest saddle that DFT converged on the lowest route that was found between two states, and was followed down on both sides. A route may begin at any site on the face whose depth is less than −0.8 Å, since moves along the face are taken to be easier. A lower state or route may exist, and a hop this near the face needn't have the bulk's barrier. Last, as a test, each buried state with a film atom over 0.6 Å off its clean site was shaken at random, by about 0.08 Å an atom, and relaxed again. One such shake can miss an unstable state.", "known_errors": ["Our check against measurements, mostly quoted ones, had only lone atoms in pure metals, with no halogen and only two on a lattice site. It added the interstitials' zero-point energies. For the deepest H's energy against the enthalpy of solution in the bulk, in 14 cases (H), rev-vdW-DF2 was off by a mean 0.11 eV (24% of their mean size), and by 21% in the changes between them, which met our mark. The first figure is 42% in RPBE, 52% in BEEF-vdW and 23% in r²SCAN+rVV10. For the face's state against the deepest, beside the enthalpy of segregation, in 15 cases (C, S, Si and H), rev-vdW-DF2 was off by a mean 0.29 eV (23% of their mean size), and by 56% in the changes between them, which missed our mark. The first figure is 25% in RPBE, 25% in BEEF-vdW and 30% in r²SCAN+rVV10. Those on a lattice site were off by 0.70 eV (50%) and 0.75 eV (79%), against measurements that we had marked beforehand as weak.", "For the barriers against measured ones, most of which are of diffusion in the bulk and were set beside the inner hop's, in 15 cases (C, H, N and O), rev-vdW-DF2 was off by a mean 0.24 eV (18% of their mean size), and by 34% in the changes between them, which missed our mark. The first figure is 17% in RPBE, 19% in BEEF-vdW and 19% in r²SCAN+rVV10.", "In random samples, the differences between a case's states and tops moved by a mean 0.01 eV (1% of their mean size) and at most 0.10 eV, in 174 cases, with two more k-points each way in rev-vdW-DF2. Lone atoms' formation energies then moved by a mean 0.01 eV (1% of their mean size) and at most 0.14 eV, in 171 cases. The Bader charges' grid wasn't tested.", "Our DFT code, a second code with its own datasets, differed on the energies between states and tops by a mean 0.02 eV (1% of their mean size) and at most 0.14 eV, in 122 cases, and in r²SCAN+rVV10 by a mean 0.02 eV (1% of their mean size) and at most 0.15 eV, in 122 cases. It didn't repeat the formation energies.", "On lattice sites, a larger slab moved those differences in rev-vdW-DF2 by a mean 0.11 eV (13% of their mean size) and at most 0.53 eV, in 18 cases, and the formation energies by a mean 0.09 eV (5% of their mean size) and at most 0.59 eV, in 20 cases.", "Between the atoms, a larger slab moved those differences in rev-vdW-DF2 by a mean 0.08 eV (4% of their mean size) and at most 0.37 eV, in 9 cases, and the formation energies by a mean 0.05 eV (4% of their mean size) and at most 0.20 eV, in 9 cases.", "With three times the starts, on the same potential, 1 of 119 states and 1 of 15 tops were new or over 0.05 eV lower."], "states": {"on the face": {"formation_energy_eV": {"from": "CH4 less 2 H2, in the gas", "rev-vdW-DF2": 2.44, "RPBE": 2.79, "BEEF-vdW": 2.62, "r²SCAN+rVV10": 2.67, "range": "0.35 eV, 13% of their mean size", "signs": "agree"}, "in_rev-vdW-DF2": {"depth_Å": -0.31, "height_over_the_clean_face's_outermost_atoms_Å": -0.1, "nearest_neighbours_Å": {"Si": [1.91, 1.91], "Sc": [2.07, 2.07, 2.42]}, "bader_charge_e": -2.26, "largest_move_of_a_film_atom_Å": 0.27, "strain_energy_of_the_film_without_its_guests_on_the_structures_mesh_eV": 0.48, "wavenumbers_cm-1": "260 657 687", "it_and_its_neighbours_Å": "C 0.00 0.00 -0.10; Si -1.91 0.00 -0.28; Si 1.91 0.00 -0.28; Sc 0.00 2.06 0.13; Sc 0.00 -2.06 0.13; Sc 0.00 0.00 -2.52"}}, "shallow": {"formation_energy_eV": {"from": "CH4 less 2 H2, in the gas", "rev-vdW-DF2": 1.85, "RPBE": 2.36, "BEEF-vdW": 2.07, "r²SCAN+rVV10": 2.12, "range": "0.51 eV, 24% of their mean size", "signs": "agree"}, "energy_over_that_on_the_face_eV": {"rev-vdW-DF2": -0.59, "RPBE": -0.43, "BEEF-vdW": -0.55, "r²SCAN+rVV10": -0.55, "range": "0.16 eV, 30% of their mean size", "signs": "agree"}, "in_rev-vdW-DF2": {"depth_Å": 1.47, "height_over_the_clean_face's_outermost_atoms_Å": -0.95, "nearest_neighbours_Å": {"Si": [2.02, 2.06, 2.06]}, "bader_charge_e": -2.16, "largest_move_of_a_film_atom_Å": 1.46, "strain_energy_of_the_film_without_its_guests_on_the_structures_mesh_eV": 1.54, "wavenumbers_cm-1": "226 399 466", "it_and_its_neighbours_Å": "C 0.00 0.00 -0.95; Si 0.00 0.00 1.07; Si 0.00 -1.74 -2.06; Si 0.00 1.74 -2.06"}}, "deep": {"formation_energy_eV": {"from": "CH4 less 2 H2, in the gas", "rev-vdW-DF2": 1.91, "RPBE": 2.38, "BEEF-vdW": 2.14, "r²SCAN+rVV10": 2.14, "range": "0.47 eV, 22% of their mean size", "signs": "agree"}, "energy_over_that_on_the_face_eV": {"rev-vdW-DF2": -0.53, "RPBE": -0.41, "BEEF-vdW": -0.48, "r²SCAN+rVV10": -0.53, "range": "0.12 eV, 25% of their mean size", "signs": "agree"}, "in_rev-vdW-DF2": {"depth_Å": 2.86, "height_over_the_clean_face's_outermost_atoms_Å": -3.16, "nearest_neighbours_Å": {"Si": [2.01, 2.01], "Sc": [2.17, 2.17, 2.33, 2.33]}, "bader_charge_e": -2.11, "largest_move_of_a_film_atom_Å": 0.22, "strain_energy_of_the_film_without_its_guests_on_the_structures_mesh_eV": 0.53, "wavenumbers_cm-1": "476 480 580", "it_and_its_neighbours_Å": "C 0.00 0.00 -3.16; Si 0.00 -1.68 -2.05; Si 0.00 1.68 -2.05; Sc 2.11 0.00 -2.65; Sc -2.11 0.00 -2.65; Sc 0.00 1.69 -4.77; Sc 0.00 -1.69 -4.76"}}}, "barriers": {"rates": "By transition-state theory for one atom, at kT/h over the highest in free energy of the top and the two states, with no tunnelling or count of equivalent paths. Only that atom vibrates, harmonically and as in rev-vdW-DF2, with modes under 50 cm⁻¹ raised to that. At a top it has the two modes across its own motion.", "°C": [200, 300, 400], "from the face to the shallow state": {"route": "PET-MAD's route has 1 saddle. DFT tried the tops of 2 routes.", "inward": {"barrier_eV": {"rev-vdW-DF2": 0.75, "RPBE": 0.77, "BEEF-vdW": 0.74, "r²SCAN+rVV10": 0.79, "range": "0.05 eV, 7% of their mean size"}, "rev-vdW-DF2_zero_point_change_to_the_top_eV": -0.02, "rev-vdW-DF2_prefactor_at_300_°C_per_s": "6.4e+12", "log10_rate_constant_per_s": {"rev-vdW-DF2": [5.1, 6.4, 7.4], "RPBE": [4.8, 6.3, 7.3], "BEEF-vdW": [5.1, 6.5, 7.4], "r²SCAN+rVV10": [4.6, 6.1, 7.1], "range": [0.5, 0.4, 0.3]}}, "outward": {"barrier_eV": {"rev-vdW-DF2": 1.33, "RPBE": 1.19, "BEEF-vdW": 1.29, "r²SCAN+rVV10": 1.34, "range": "0.15 eV, 12% of their mean size"}, "rev-vdW-DF2_zero_point_change_to_the_top_eV": 0.01, "rev-vdW-DF2_prefactor_at_300_°C_per_s": "3.8e+12", "log10_rate_constant_per_s": {"rev-vdW-DF2": [-1.7, 0.8, 2.5], "RPBE": [-0.2, 2.0, 3.6], "BEEF-vdW": [-1.3, 1.1, 2.8], "r²SCAN+rVV10": [-1.8, 0.7, 2.5], "range": [1.6, 1.3, 1.1]}}, "top_in_rev-vdW-DF2": {"depth_Å": 0.27, "height_over_the_clean_face's_outermost_atoms_Å": -0.68, "nearest_neighbours_Å": {"Si": [1.85, 1.86], "Sc": [2.15, 2.15]}, "bader_charge_e": -2.29, "largest_move_of_a_film_atom_Å": 0.77, "strain_energy_of_the_film_without_its_guests_on_the_structures_mesh_eV": 1.08, "wavenumbers_cm-1": "472 766", "it_and_its_neighbours_Å": "C 0.00 0.00 -0.68; Si 0.00 -1.60 0.25; Si 0.00 0.77 -2.37; Sc 1.96 0.53 0.02; Sc -1.96 0.53 0.02"}, "minima_on_its_two_sides_in_rev-vdW-DF2": {"outer": {"is": "on the face", "depth_Å": -1.19, "eV_against_the_top_on_the_structures_mesh": -0.72}, "inner": {"is": "shallow", "depth_Å": 1.48, "eV_against_the_top_on_the_structures_mesh": -1.35}}}, "from the shallow state to the deep state": {"route": "PET-MAD's route has 1 saddle.", "inward": {"barrier_eV": {"rev-vdW-DF2": 1.65, "RPBE": 1.51, "BEEF-vdW": 1.6, "r²SCAN+rVV10": 1.65, "range": "0.14 eV, 9% of their mean size"}, "rev-vdW-DF2_zero_point_change_to_the_top_eV": 0.02, "rev-vdW-DF2_prefactor_at_300_°C_per_s": "3.4e+12", "log10_rate_constant_per_s": {"rev-vdW-DF2": [-5.2, -2.1, 0.0], "RPBE": [-3.7, -0.9, 1.1], "BEEF-vdW": [-4.7, -1.7, 0.4], "r²SCAN+rVV10": [-5.3, -2.2, 0.0], "range": [1.6, 1.3, 1.1]}}, "outward": {"barrier_eV": {"rev-vdW-DF2": 1.6, "RPBE": 1.49, "BEEF-vdW": 1.53, "r²SCAN+rVV10": 1.63, "range": "0.14 eV, 9% of their mean size"}, "rev-vdW-DF2_zero_point_change_to_the_top_eV": -0.01, "rev-vdW-DF2_prefactor_at_300_°C_per_s": "6.7e+12", "log10_rate_constant_per_s": {"rev-vdW-DF2": [-4.1, -1.1, 1.0], "RPBE": [-3.0, -0.2, 1.8], "BEEF-vdW": [-3.4, -0.6, 1.4], "r²SCAN+rVV10": [-4.5, -1.5, 0.7], "range": [1.5, 1.3, 1.1]}}, "top_in_rev-vdW-DF2": {"depth_Å": 2.47, "height_over_the_clean_face's_outermost_atoms_Å": -2.18, "nearest_neighbours_Å": {"Si": [1.84, 1.84], "Sc": [2.16, 2.16]}, "bader_charge_e": -2.23, "largest_move_of_a_film_atom_Å": 1.23, "strain_energy_of_the_film_without_its_guests_on_the_structures_mesh_eV": 1.26, "wavenumbers_cm-1": "577 807", "it_and_its_neighbours_Å": "C 0.00 0.00 -2.18; Si 0.00 1.83 -2.06; Si 0.00 -1.84 -2.04; Sc 2.10 -0.01 -2.66; Sc -2.10 -0.01 -2.66"}, "minima_on_its_two_sides_in_rev-vdW-DF2": {"outer": {"is": "shallow", "depth_Å": 1.48, "eV_against_the_top_on_the_structures_mesh": -1.65}, "inner": {"is": "deep", "depth_Å": 2.85, "eV_against_the_top_on_the_structures_mesh": -1.56}}}}, "doubts": ["Some of these results are doubtful; see the notes after them."], "notes_on_the_results": {"doubts": ["The shallow state has one of the film's atoms 1.5 Å off its site, so its energy includes that rearrangement.", "The deep state may be a magnet, as its test with spin gave no usable energy.", "The top before the shallow state may be a magnet, as its test with spin gave no usable energy."]}, "run_times": ["rev-vdW-DF2 single points on a crystal at several volumes in VASP (4 atoms): 665 s on 16 vCPUs (AMD EPYC).", "RPBE single points on a crystal at several volumes in VASP (4 atoms): 237 s on 16 vCPUs (AMD EPYC).", "BEEF-vdW single points on a crystal at several volumes in VASP (4 atoms): 801 s on 16 vCPUs (Intel Xeon).", "r²SCAN+rVV10 single points on a crystal at several volumes in VASP (4 atoms): 716 s on 16 vCPUs (Intel Xeon).", "a search with the learned potential PET-MAD, 6 runs (48 to 49 atoms): 3 to 980 s each on 16 vCPUs (AMD EPYC, Intel Xeon).", "rev-vdW-DF2 relaxation of a slab in VASP, with the learned potential PET-MAD choosing the steps, 14 runs (48 to 49 atoms): 467 to 1,529 s each on 16 vCPUs (AMD EPYC, Intel Xeon).", "rev-vdW-DF2 single point on a slab in VASP, with Bader's charges by critic2, 7 runs (48 to 49 atoms): 356 to 608 s each on 16 vCPUs (AMD EPYC, Intel Xeon).", "RPBE, BEEF-vdW and r²SCAN+rVV10 single points on a slab in VASP, 6 runs (48 to 49 atoms): 854 to 1,669 s each on 16 vCPUs (AMD EPYC, Intel Xeon).", "rev-vdW-DF2 test for spin in VASP (48 atoms): 1,075 s on 16 vCPUs (Intel Xeon).", "rev-vdW-DF2 test for spin, force constants of a guest, and single point without it in VASP, 5 runs (49 atoms): 1,681 to 7,426 s each on 16 vCPUs (AMD EPYC, Intel Xeon).", "rev-vdW-DF2 search for a saddle in VASP, with the learned potential PET-MAD choosing the steps, 3 runs (49 atoms): 1,025 to 2,232 s each on 16 vCPUs (AMD EPYC, Intel Xeon).", "rev-vdW-DF2 relaxations from a saddle's two sides in VASP, with the learned potential PET-MAD choosing the steps, 2 runs (49 atoms): 2,884 to 2,890 s each on 16 vCPUs (AMD EPYC, Intel Xeon).", "rev-vdW-DF2 relaxation of a molecule, and its single points in four functionals, in VASP, 2 runs (2 to 5 atoms): 132 to 153 s each on 16 vCPUs (AMD EPYC)."]}